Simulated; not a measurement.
{"formula": "La8CN3", "space_group": "C2/m", "property": "magnetic ground state among collinear orders", "method": {"name": "r²SCAN+rVV10", "program": "dft", "known_error": "On metals with no moment on V to Ni or in an f shell in our tests, it told rightly whether a magnet has a net moment or is an antiferromagnet in 4 of 7, gave moments to 7 of 18 that have no magnetic order, and made weak magnets' moments several times too large. Its competing phases and elements may have used any of our builds. Put on one zero, their energies agreed within 0.13 meV per atom in nine of ten, but about one magnetic run in fifty ended in another state."}, "notes": ["The moments are spins alone, and a site's is that within a sphere whose radius is about 0.4 of its atom's shortest bond.", "A label such as La1 counts that element's sites, in the structure's order.", "r²SCAN+rVV10 can give a metal moments that are too large, or that the real one lacks, and can choose the wrong order."], "caution": "Some of these results are doubtful; see the notes after them.", "structure": {"cell": {"a": 12.826, "b": 7.423, "c": 8.193, "beta": 125.87}, "sites": [["La", "4i", 0.248, 0, 0.2137], ["La", "4i", 0.2537, 0, 0.7879], ["La", "8j", 0.003, 0.2523, 0.7855], ["C", "2a", 0, 0, 0], ["N", "2b", 0, 0.5, 0], ["N", "4e", 0.25, 0.25, 0]], "relaxed_in": "r²SCAN+rVV10", "starting_structure": "a calculated one from the Alexandria database"}, "values": {"magnetic_order": "ferromagnetic", "kind_of_order_is_decided_in_this_method": false, "net_moment_μB_per_formula_unit": 1.91, "magnetisation_T": 0.07, "site_moments_μB": {"La1": 0.04, "La2": 0.09, "La3": 0.05, "C": -0.04}, "spin_polarisation_at_fermi_level_percent": -10, "list_of_orders": [{"order": "parallel spins", "energy_meV_per_magnetic_atom": 0}, {"order": "no moments", "energy_meV_per_magnetic_atom": 40}]}, "ground_state": {"method": "r²SCAN+rVV10", "program": "dft", "energy_above_hull_meV_per_atom": 17}, "notes_on_the_results": {"notes": ["A rougher run with slight opposed spins ended close enough in energy to parallel spins that those may not be the lowest, so the kind of order isn't decided.", "By their coarse meshes of k-points, the list's energies can be several meV off.", "The polarisation is averaged over about 0.1 eV, and is negative since it favours the minority spin.", "The pairs that N bridges at over 140° are La–N–La at 5.13 Å (180°).", "This is the lowest state found from seven collinear starts. The list's distances and energies, per magnetic atom, are from rougher runs with fewer k-points, on the structure relaxed from parallel spins. Most of the moment lies outside the spheres of the atoms that count as magnetic, so these energies aren't couplings between those atoms' spins. One rougher run, whose opposed spins are slight within the atomic spheres, ended 16.6 meV per magnetic atom above parallel spins, and isn't counted among the other states. So parallel spins may lead by less or not at all. The atoms that count as magnetic here are 3/4 of the La."]}}